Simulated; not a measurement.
{"subject": "A step of wet etching: the Si–C bond of SiF₃–CH₃, attacked in water by HF with H₃O⁺, with 3 further water molecules", "context": "The cluster is a free molecule that stands for one site of a low-k organosilicate, with no lattice to hold it. The etchant is met in acidified HF. Clusters and etchants are crossed systematically, so this needn't be a workable etch, and one step's rate isn't a film's etch rate.", "cluster_smiles": "F[Si:1](F)(F)[CH3:2]", "etchant_smiles": "[FH:3].[OH3+]", "numbered_atoms": "1 is the centre, 2 leaves it, and 3 or an atom like it attacks. Protons on N, O, S and halogens are free to move, so the names are of the starting forms.", "total_charge": 1, "method": {"search": "A learned potential (OrbMol-v2), with a correction for the solvent that we fitted to DFT, searched at random for the complexes, intermediates and saddles, with protons passing directly or by way of the other molecules. It kept only paths on which the named etchant breaks the named bond, though a water may bind the centre too, and which leave the cluster's other bonds whole. So an attack by another of the molecules, on another bond or on a capping group may be faster. Most of that search ran on a quicker network that we taught to copy the potential, which then refined the lowest. All structures are closed shells, so no path by way of radicals, or of the solid's own electrons and holes, was searched.", "structures_and_vibrations": "B3LYP-D4 in PySCF, in a C-PCM continuum of water with SMD's radii (but at least 2 Å for metals), then converged the lowest candidates, followed each saddle downhill to both its ends by relaxations in short steps, and gave the vibrations, by differences of its forces. Its basis is def2-SVP on H to F, and def2-TZVP on heavier atoms without the main groups' f functions, with diffuse functions on N, chalcogens and halogens. Every structure, vibration and energy here is from DFT or beyond. ", "energies": "Final energies are single points by PySCF, in the def2-TZVPD basis with density fitting, in SMD's continuum of water at 25 °C, with SMD18's radii for Br and I and at least 2 Å for each metal. Elements past Kr have def2's scalar-relativistic core potentials, and there is no other relativity, no spin–orbit coupling and no counterpoise correction. The second continuum is C-PCM, with 1.2 times the van der Waals radii (1.32 Å for H, and at least 2.4 Å for metals) and no surface tensions. The values in a vacuum are on the same structures. There most ions with two or more negative charges don't bind their last electrons, which only the basis holds in. CCSD(T) is a composite estimate of its basis limit in a vacuum, with ωB97M-V's solvation energy added: Hartree–Fock in quadruple zeta, MP2's correlation extrapolated from triple and quadruple zeta (both by PySCF), and Psi4's DLPNO-CCSD(T) less its local MP2 in triple zeta, with its normal cut-offs, but for a tight one on pairs and looser ones on triples. The bases are jun-cc-pV(n+d)Z for H, B to F and Al to Cl, cc-pwCVnZ for the d block, and aug-cc-pwCVnZ less its highest diffuse shell for the heavier p block, with core potentials from Cu on. The d block's outer cores and the heavier p block's d shells are correlated, and other cores are frozen. On 14 small reactions of ours, the local approximation was 0.014 eV (0.6% of their mean size) from canonical CCSD(T) on average, and at most 0.04 eV (3%), and bound every complex a little too weakly.", "charges_and_bond_orders": "Charges, Wiberg's bond orders (both in intrinsic atomic orbitals) and frontier levels are ωB97M-V's in SMD. Atoms are numbered by their lines in that point's own structure, and angles are in degrees.", "free_energies": "A free energy adds to each method's energy the zero-point and thermal terms of a rigid rotor and harmonic oscillator, with Grimme's free-rotor entropy for soft modes, at 1 mol/L. Each state is the lowest arrangement that was found for it, with no symmetry number or entropy of conformers, so values are for one bond. Changes of conformer and of hydrogen bonds, the moves of protons away from an intermediate's centre or within the reactants' and products' complexes, and a metal's uptake of water are all taken to be fast.", "barriers_and_rates": "The barrier is the largest rise in free energy along the path, from the separate reactants, their complex, or any intermediate that is reached before that rise's top. B3LYP-D4, with estimated thermal terms, judges which minima off the path are so reached. But where such a minimum seemed deep enough to raise the barrier, and its way in lay within about 30 kJ/mol of that top, ωB97M-V at 25 °C settles it for all methods. Every method's barrier is along the path that is lowest by ωB97M-V, which needn't be its own lowest. Rates are Eyring's, with no tunnelling or recrossing. The continuum is that of pure water at 25 °C at every temperature, which is a rough stand-in for a hot or concentrated bath, and its own entropy is counted in the energy. Bringing molecules together costs a gas's entropy here, so a barrier from the separate reactants probably grows too fast with temperature, by roughly 15 kJ/mol in 100 K, and these rates give no reliable activation energy."}, "known_errors": "These calculations missed their check against measurements, in every method. On 31 measured rates of molecules in water, ωB97M-V's barriers are 13 kJ/mol (17%) off on average, which is over a hundredfold in rate. It orders 49 of 53 clearly different pairs of molecules' rates rightly, but its differences are about as far off as the measured ones are large. Against 19 etch rates of Si, Ge and their compounds, each taken as one site's barrier, it's 27 kJ/mol (30%) off, and orders only 16 of 21 clear pairs rightly, so it doesn't predict selectivities. Its 22 activation energies are 30 kJ/mol (51%) too low on average. No molecule tested an oxidation, fluoride's attack on Si, or any bond of Si or Ge but Si–O, and nothing tested HfO₂, ZrO₂, a low-k film or any III–V compound but AlN. In our own tests, three new searches in place of the one, with an earlier and less thorough way of following them up, moved 102 barriers by 4 kJ/mol (6%) on average, 13 of them by over 10, and by at most 26. Converging and vibrating the structures again in a triple-zeta basis on every atom moved 21 smaller cases' barriers by 1.2 kJ/mol (1.4%) on average, and by at most 4. The forces leave out the grid's response. Adding it, on a finer grid, moved 34 structures' free energies by 0.3 kJ/mol on average (0.4% of a typical barrier), and by at most 3.", "separate_reactants": {"about": "The zero of every level is the cluster alone at 1 mol/L, and the etchant together with its waters at 1 mol/L, each in the continuum. That leaves out the coming together of HF and H₃O⁺ from a dilute bath, whose free energy is +21 kJ/mol by ωB97M-V at 1 mol/L, from three waters round each.", "cluster": {"centre": "Si2", "centre's_charge": 2.04, "centre's_neighbours": [{"atoms": "Si2–C1", "group": "CH₃, which leaves", "length_ang": 1.815, "bond_order": 0.85, "charge": -0.97}, {"atoms": "Si2–F3", "group": "F", "length_ang": 1.599, "bond_order": 0.65, "charge": -0.57, "hydrogen_bonds_accepted": 0, "angle_from_the_leaving_atom": 113}, {"atoms": "Si2–F4", "group": "F", "length_ang": 1.599, "bond_order": 0.65, "charge": -0.57, "hydrogen_bonds_accepted": 0, "angle_from_the_leaving_atom": 113}, {"atoms": "Si2–F5", "group": "F", "length_ang": 1.599, "bond_order": 0.65, "charge": -0.57, "hydrogen_bonds_accepted": 0, "angle_from_the_leaving_atom": 113}], "highest_filled_eV": -12.514, "lowest_empty_eV": 0.85}, "etchant_with_its_waters": {"molecules": "HF + H₃O⁺ + 3 H₂O", "highest_filled_eV": -12.274, "imaginary_modes_counted_as_real_per_cm": ["30i"]}}, "mechanism": "associative: the centre takes a new group, and the bond breaks afterwards", "lowest_path_found": [{"point": "the reactants' complex", "molecules": "SiCH₃F₃ + HF + H₃O⁺ + 3 H₂O", "free_energy_at_25_C_kJ_per_mol": {"ωB97M-V": 32.8, "PBE0-D3(BJ)": 31.5, "r²SCAN-D4": 30.7, "LC-ωPBE-D3(BJ)": 32.8, "CCSD(T)": 35.3, "ωB97M-V in C-PCM": 42.7}, "energy_without_thermal_terms_by_ωB97M-V_kJ_per_mol": -16.2, "centre": "Si2", "centre's_charge": 2.03, "centre's_neighbours": [{"atoms": "Si2–C5", "group": "CH₃, which leaves", "length_ang": 1.814, "bond_order": 0.85, "charge": -0.96}, {"atoms": "Si2–F1", "group": "F", "length_ang": 1.602, "bond_order": 0.65, "charge": -0.57, "hydrogen_bonds_accepted": 0, "angle_from_the_leaving_atom": 114}, {"atoms": "Si2–F3", "group": "F", "length_ang": 1.599, "bond_order": 0.66, "charge": -0.57, "hydrogen_bonds_accepted": 0, "angle_from_the_leaving_atom": 113}, {"atoms": "Si2–F4", "group": "F", "length_ang": 1.597, "bond_order": 0.66, "charge": -0.57, "hydrogen_bonds_accepted": 0, "angle_from_the_leaving_atom": 114}]}, {"point": "saddle 1", "what": "Between the two ends of its descents, Si2–F6 forms.", "unstable_mode_per_cm": "156i", "that_mode_mostly_changes": ["Si2–F6"], "free_energy_at_25_C_kJ_per_mol": {"ωB97M-V": 51.2, "PBE0-D3(BJ)": 57.8, "r²SCAN-D4": 50.9, "LC-ωPBE-D3(BJ)": 56.4, "CCSD(T)": 58.6, "ωB97M-V in C-PCM": 67.3}, "energy_without_thermal_terms_by_ωB97M-V_kJ_per_mol": -11.7, "centre": "Si2", "centre's_charge": 1.97, "centre's_neighbours": [{"atoms": "Si2–C5", "group": "CH₃, which leaves", "length_ang": 1.837, "bond_order": 0.83, "charge": -0.94}, {"atoms": "Si2–F1", "group": "F", "length_ang": 1.644, "bond_order": 0.58, "charge": -0.61, "hydrogen_bonds_accepted": 0, "angle_from_the_leaving_atom": 103}, {"atoms": "Si2–F3", "group": "F", "length_ang": 1.613, "bond_order": 0.64, "charge": -0.58, "hydrogen_bonds_accepted": 0, "angle_from_the_leaving_atom": 121}, {"atoms": "Si2–F4", "group": "F", "length_ang": 1.614, "bond_order": 0.63, "charge": -0.58, "hydrogen_bonds_accepted": 0, "angle_from_the_leaving_atom": 120}, {"atoms": "Si2–F6", "group": "F", "length_ang": 2.178, "bond_order": 0.21, "charge": -0.58, "hydrogen_bonds_accepted": 2, "angle_from_the_leaving_atom": 83}]}, {"point": "intermediate 1", "what": "an adduct", "molecules": "SiCH₃F₄⁻ + 2 H₃O⁺ + 2 H₂O", "free_energy_at_25_C_kJ_per_mol": {"ωB97M-V": 44.5, "PBE0-D3(BJ)": 51.9, "r²SCAN-D4": 44.1, "LC-ωPBE-D3(BJ)": 50.6, "CCSD(T)": 51.6, "ωB97M-V in C-PCM": 64.3}, "energy_without_thermal_terms_by_ωB97M-V_kJ_per_mol": -21.7, "centre": "Si2", "centre's_charge": 1.94, "centre's_neighbours": [{"atoms": "Si2–C5", "group": "CH₃, which leaves", "length_ang": 1.85, "bond_order": 0.81, "charge": -0.94}, {"atoms": "Si2–F1", "group": "F", "length_ang": 1.765, "bond_order": 0.45, "charge": -0.59, "hydrogen_bonds_accepted": 1, "angle_from_the_leaving_atom": 92}, {"atoms": "Si2–F3", "group": "F", "length_ang": 1.646, "bond_order": 0.59, "charge": -0.58, "hydrogen_bonds_accepted": 1, "angle_from_the_leaving_atom": 122}, {"atoms": "Si2–F4", "group": "F", "length_ang": 1.742, "bond_order": 0.47, "charge": -0.6, "hydrogen_bonds_accepted": 1, "angle_from_the_leaving_atom": 95}, {"atoms": "Si2–F6", "group": "F", "length_ang": 1.636, "bond_order": 0.61, "charge": -0.59, "hydrogen_bonds_accepted": 0, "angle_from_the_leaving_atom": 123}]}, {"point": "saddle 2", "what": "Between the two ends of its descents, Si2–O7 forms, Si2–C5 breaks and H15 moves from O7 to C5.", "unstable_mode_per_cm": "1017i", "that_mode_mostly_changes": ["O7–H15", "C5–H15"], "free_energy_at_25_C_kJ_per_mol": {"ωB97M-V": 151.5, "PBE0-D3(BJ)": 152.6, "r²SCAN-D4": 139.1, "LC-ωPBE-D3(BJ)": 155.3, "CCSD(T)": 158.2, "ωB97M-V in C-PCM": 165.1}, "energy_without_thermal_terms_by_ωB97M-V_kJ_per_mol": 90.8, "centre": "Si2", "centre's_charge": 2.04, "centre's_neighbours": [{"atoms": "Si2–C5", "group": "CH₄, which leaves", "length_ang": 2.021, "bond_order": 0.46, "charge": -0.87}, {"atoms": "Si2–F1", "group": "F", "length_ang": 1.653, "bond_order": 0.56, "charge": -0.62, "hydrogen_bonds_accepted": 0, "angle_from_the_leaving_atom": 87}, {"atoms": "Si2–F3", "group": "F", "length_ang": 1.618, "bond_order": 0.62, "charge": -0.59, "hydrogen_bonds_accepted": 0, "angle_from_the_leaving_atom": 115}, {"atoms": "Si2–F4", "group": "F", "length_ang": 1.63, "bond_order": 0.61, "charge": -0.57, "hydrogen_bonds_accepted": 1, "angle_from_the_leaving_atom": 132}, {"atoms": "Si2–F6", "group": "F", "length_ang": 1.687, "bond_order": 0.51, "charge": -0.59, "hydrogen_bonds_accepted": 1, "angle_from_the_leaving_atom": 86}, {"atoms": "Si2–O7", "group": "OH₂", "length_ang": 3.017, "bond_order": 0, "charge": -0.68, "hydrogen_bonds_accepted": 1, "angle_from_the_leaving_atom": 59}], "other_changing_bonds": [{"atoms": "C5–H15", "length_ang": 1.295, "bond_order": 0.5}, {"atoms": "O7–H15", "length_ang": 1.372, "bond_order": 0.28}]}, {"point": "the products' complex", "molecules": "SiHOF₄⁻ + CH₄ + 2 H₃O⁺ + H₂O", "free_energy_at_25_C_kJ_per_mol": {"ωB97M-V": -46.5, "PBE0-D3(BJ)": -32.9, "r²SCAN-D4": -47.0, "LC-ωPBE-D3(BJ)": -39.1, "CCSD(T)": -45.7, "ωB97M-V in C-PCM": -26.1}, "energy_without_thermal_terms_by_ωB97M-V_kJ_per_mol": -110.0, "centre": "Si2", "centre's_charge": 2.07, "centre's_neighbours": [{"atoms": "Si2–C5", "group": "CH₄, which leaves", "length_ang": 3.989, "bond_order": 0, "charge": -0.67}, {"atoms": "Si2–F1", "group": "F", "length_ang": 1.625, "bond_order": 0.61, "charge": -0.59, "hydrogen_bonds_accepted": 0}, {"atoms": "Si2–F3", "group": "F", "length_ang": 1.726, "bond_order": 0.47, "charge": -0.59, "hydrogen_bonds_accepted": 1}, {"atoms": "Si2–F4", "group": "F", "length_ang": 1.673, "bond_order": 0.54, "charge": -0.64, "hydrogen_bonds_accepted": 0}, {"atoms": "Si2–F6", "group": "F", "length_ang": 1.623, "bond_order": 0.61, "charge": -0.59, "hydrogen_bonds_accepted": 0}, {"atoms": "Si2–O9", "group": "OH", "length_ang": 1.674, "bond_order": 0.66, "charge": -0.84, "hydrogen_bonds_accepted": 1}]}], "barrier": {"at_25_C_kJ_per_mol": {"ωB97M-V": 151.5, "PBE0-D3(BJ)": 152.6, "r²SCAN-D4": 139.1, "LC-ωPBE-D3(BJ)": 155.3, "CCSD(T)": 158.2, "ωB97M-V in C-PCM": 165.1}, "range_over_the_methods_kJ_per_mol": 26.0, "that_range_as_percent_of_ωB97M-V's_barrier": 17, "by_ωB97M-V_it_runs": "from the separate reactants to saddle 2", "its_parts_by_ωB97M-V_kJ_per_mol": {"energy_in_a_vacuum": 121.2, "the_continuum": -30.5, "zero_point_energy": 7.3, "thermal_enthalpy": 0.2, "minus_T_times_entropy": 53.2}, "the_same_rise_by_the_structures'_B3LYP-D4_kJ_per_mol": 165.8}, "rates": [{"celsius": 25, "barrier_by_ωB97M-V_kJ_per_mol": 151.5, "log10_of_the_rate_per_second_with_1_mol_per_L_of_etchant_with_its_parts_together": {"ωB97M-V": -13.7, "PBE0-D3(BJ)": -13.9, "r²SCAN-D4": -11.6, "LC-ωPBE-D3(BJ)": -14.4, "CCSD(T)": -14.9, "ωB97M-V in C-PCM": -16.1}}, {"celsius": 80, "barrier_by_ωB97M-V_kJ_per_mol": 161.6, "log10_of_the_rate_per_second_with_1_mol_per_L_of_etchant_with_its_parts_together": {"ωB97M-V": -11.0, "PBE0-D3(BJ)": -11.2, "r²SCAN-D4": -9.2, "LC-ωPBE-D3(BJ)": -11.6, "CCSD(T)": -12.0, "ωB97M-V in C-PCM": -13.1}}], "net_reaction": {"about": "That bond's reaction with the neutral reagent, between separate molecules in the continuum with no explicit water, each at 1 mol/L but for water, which is pure. Against eight measured equilibria, ωB97M-V's net reactions are 28 kJ/mol (109%) too favourable for the four in which HF replaces a borate's OH, and 6 (47%) off on average for the rest. Against the NBS tables (Wagman et al., J. Phys. Chem. Ref. Data 11, Suppl. 2, 1982), ωB97M-V in SMD hydrates a lone HF 14 kJ/mol (43%) too weakly, and a water 4 kJ/mol (16%) too strongly, which by itself makes the side with HF too high.", "smiles": "C[Si](F)(F)F + F >> C + F[Si](F)(F)F", "free_energy_at_25_C_kJ_per_mol": {"ωB97M-V": -93.1, "PBE0-D3(BJ)": -87.0, "r²SCAN-D4": -101.4, "LC-ωPBE-D3(BJ)": -85.7, "CCSD(T)": -99.3, "ωB97M-V in C-PCM": -100.1}, "energy_without_thermal_terms_by_ωB97M-V_kJ_per_mol": -92.0}, "starts_in_the_search": 8579, "series": ["Si–CH₃, with OH or F on the centre, in which what changes is the number of F groups on the centre", "SiF₃ bound to an organic group, in which what changes is the group that leaves", "SiF₃ bound to a bridging C, in which what changes is the group that leaves", "SiF₃–CH₃ with each etchant"], "structures_ang": {"the separate cluster": ["C -0.373 -0.771 -0.523", "Si 0.302 0.623 0.422", "F 0.434 0.323 1.987", "F 1.766 1.061 -0.048", "F -0.587 1.948 0.321", "H 0.281 -1.651 -0.417", "H -0.444 -0.506 -1.590", "H -1.378 -1.027 -0.152"], "the reactants' complex": ["F -0.086 -1.262 2.136", "Si 0.648 0.160 2.195", "F 1.712 0.026 3.381", "F 1.515 0.237 0.856", "C -0.490 1.557 2.406", "F 1.460 0.897 -2.481", "O 1.742 -1.405 -2.028", "O -0.584 1.842 -1.315", "O -0.408 -2.271 -0.663", "O -1.973 -0.056 -0.624", "H -1.035 1.460 3.358", "H -1.217 1.580 1.580", "H 0.074 2.502 2.413", "H 0.254 1.489 -1.760", "H 0.974 -1.749 -1.492", "H 2.537 -1.555 -1.490", "H 1.599 -0.156 -2.260", "H -1.204 0.993 -1.002", "H -0.313 2.344 -0.525", "H -0.797 -3.071 -1.054", "H -0.235 -2.496 0.267", "H -1.449 -0.899 -0.670", "H -2.724 -0.167 -1.229"], "saddle 1": ["F 0.739 0.317 3.548", "Si 0.942 0.532 1.931", "F 2.263 -0.384 1.794", "F -0.386 -0.264 1.476", "C 1.035 2.360 1.767", "F 1.213 0.579 -0.230", "O 1.338 -1.649 -1.229", "O -0.742 1.533 -1.445", "O -1.017 -2.587 -0.873", "O -2.454 -0.254 -1.275", "H 0.234 2.723 1.105", "H 1.997 2.652 1.319", "H 0.933 2.844 2.749", "H 0.084 1.184 -0.948", "H 0.415 -2.077 -1.071", "H 2.006 -2.192 -0.771", "H 1.329 -0.698 -0.796", "H -1.500 0.775 -1.385", "H -1.057 2.323 -0.971", "H -1.241 -3.316 -1.477", "H -1.159 -2.938 0.023", "H -1.994 -1.120 -1.153", "H -2.978 -0.343 -2.088"], "intermediate 1": ["F 1.433 0.403 1.722", "Si -0.206 -0.215 1.501", "F -0.563 1.202 0.746", "F -1.791 -0.786 1.055", "C -0.445 -0.443 3.321", "F 0.431 -1.368 0.530", "O 2.751 1.110 -0.321", "O -2.369 -1.321 -1.404", "O -0.401 -0.784 -2.749", "O 0.700 1.525 -1.751", "H -0.327 0.526 3.831", "H -1.429 -0.860 3.574", "H 0.338 -1.110 3.716", "H 0.255 -1.495 -2.661", "H 2.304 0.803 0.537", "H 1.977 1.298 -0.993", "H 3.289 0.372 -0.664", "H -3.117 -0.770 -1.696", "H -2.190 -1.104 -0.442", "H -1.469 -1.065 -2.008", "H 0.041 0.040 -2.421", "H 0.056 1.766 -1.058", "H 0.733 2.276 -2.368"], "saddle 2": ["F -2.205 -0.375 2.329", "Si -0.605 -0.081 2.037", "F -0.228 0.059 3.604", "F -0.369 -1.595 1.483", "C -1.193 1.627 1.131", "F 0.953 0.358 1.561", "O -1.372 -0.079 -0.881", "O 2.110 -0.312 -0.760", "O 0.591 0.815 -2.540", "O 1.245 -2.672 -0.650", "H -2.250 1.885 0.986", "H -1.002 1.925 2.186", "H -0.502 2.257 0.556", "H -0.740 0.267 -1.564", "H -1.222 0.671 0.258", "H -2.268 0.070 -1.228", "H 1.787 0.052 0.101", "H 1.580 0.156 -1.490", "H 1.906 -3.340 -0.403", "H 0.656 0.456 -3.441", "H 0.677 1.779 -2.631", "H 0.642 -2.605 0.113", "H 1.810 -1.317 -0.756"], "the products' complex": ["F 2.341 -0.802 1.272", "Si 1.005 -1.652 1.638", "F 0.267 -0.188 2.178", "F 1.709 -3.069 1.094", "C 1.107 -0.076 -2.025", "F 0.894 -2.227 3.152", "O 0.358 2.126 1.124", "O -1.389 1.960 -0.734", "O -0.271 -1.814 0.567", "O -2.253 -0.357 0.101", "H 0.044 -0.289 -2.204", "H 1.522 0.476 -2.881", "H 1.206 0.528 -1.113", "H -1.021 1.942 -1.636", "H -2.804 -0.801 -0.570", "H -0.313 2.112 0.342", "H 1.251 2.290 0.763", "H -0.244 -2.592 -0.013", "H -2.053 2.671 -0.726", "H 1.652 -1.022 -1.896", "H -1.415 -0.959 0.296", "H -1.950 0.534 -0.278", "H 0.357 1.210 1.549"]}, "run_times": ["search by a learned potential (OrbMol-v2) plus a model of solvation, 2 runs (15 to 23 atoms): 392 to 982 s each on 16 vCPUs (AMD EPYC, Intel Xeon).", "convergence of saddles, with the descents to their ends, by B3LYP-D4 in C-PCM water, in PySCF, 3 runs (23 atoms): 475 to 659 s each on 8 vCPUs (AMD EPYC).", "relaxation of the lowest candidates by B3LYP-D4 in C-PCM water, in PySCF, 3 runs (23 atoms): 290 to 364 s each on 8 vCPUs (AMD EPYC).", "vibrations by B3LYP-D4 in C-PCM water, in PySCF, 5 runs (23 atoms): 360 to 458 s each on 16 vCPUs (AMD EPYC).", "search by a learned potential (OrbMol-v2) plus a model of solvation, 4 runs (2 to 8 atoms): 11 to 22 s each on 4 vCPUs (AMD EPYC, Intel Xeon).", "relaxation of the lowest candidates by B3LYP-D4 in C-PCM water, in PySCF, 5 runs (2 to 15 atoms): 12 to 165 s each on 4 vCPUs (AMD EPYC, Intel Xeon).", "vibrations by B3LYP-D4 in C-PCM water, in PySCF, 5 runs (2 to 15 atoms): 7 to 311 s each on 4 vCPUs (AMD EPYC).", "def2-TZVPD single points in PySCF, in four functionals in SMD water, and in ωB97M-V also in C-PCM and a vacuum, 10 runs (2 to 23 atoms): 11 to 607 s each on 4 vCPUs (AMD EPYC, Intel Xeon)."]}